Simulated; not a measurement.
{"formula": "Ti3Rh2Au3", "space_group": "P-62m", "property": "plasma frequency and Fermi velocity", "method": {"name": "r²SCAN", "program": "The DFT code and BoltzTraP2 26.3.1", "known_error": "In our tests on 28 metals, its plasma frequencies missed the measured ones by 13% in the median and were mostly too high, most of all in the magnets Fe and FeSn, at 1.7 and 2.6 times the measured."}, "notes": ["BoltzTraP2 interpolated the bands from 2170 irreducible k-points. The sums over the Fermi surface are at 300 K, without spin–orbit coupling. The plasma frequency is Drude's, unscreened. All electrons are taken to have one mean free path λ, which isn't calculated. Correlations that make electrons heavier are left out."], "values": {"plasma_frequency_eV": 2.76, "rms_fermi_velocity_1e5_m_per_s": 2.58, "resistivity_times_mean_free_path_1e-16_ohm_m2": 17.8, "lowest_plasma_frequency_eV": 2.66, "highest_plasma_frequency_eV": 2.95, "resistivity_times_mean_free_path_along_best_axis_1e-16_ohm_m2": 17.7, "resistivity_times_mean_free_path_along_worst_axis_1e-16_ohm_m2": 18.1}, "structure": {"cell": {"a": 7.077, "c": 2.969}, "sites": [["Ti", "3f", 0.4122, 0, 0], ["Rh", "2d", "1/3", "2/3", 0.5], ["Au", "3g", 0.7678, 0, 0.5]], "relaxed_in": "r²SCAN", "starting_structure": "a calculated one from the Alexandria database"}, "ground_state": {"method": "r²SCAN", "program": "dft", "energy_above_hull_meV_per_atom": 30, "magnetic_order": "none"}, "notes_on_the_results": {"notes": ["The plasma frequency is 2.66 eV in the ab plane and 2.95 along c, with a root mean square of 2.76. On their own k-mesh, these sums have 0.71 states per eV and atom at the Fermi level.", "The resistivity times λ is 17.7 × 10⁻¹⁶ Ω m² in the ab plane and 18.1 along c, with a harmonic mean of 17.8."]}, "run_times": {"this_property": ["r²SCAN single point with band energies, 2 runs (8 atoms, 468 k-points): 23 s (bands at 72 k-points) and 30 s (bands at 168 k-points) on 4 vCPUs (AMD EPYC).", "r²SCAN single point with band energies, 8 runs (8 atoms, 468 k-points): from 17 s (bands at 320 k-points) to 27 s (bands at 1,085 k-points) on 16 vCPUs (AMD EPYC), summing to 3.0 min.", "BoltzTraP2, band interpolation and Boltzmann transport, 5 runs (8 atoms, 7 bands): from 4 s (72 irreducible k-points) to 45 s (2,170 irreducible k-points) on 4 vCPUs (AMD EPYC), summing to 69 s.", "Together these used 55 vCPU-minutes."]}}